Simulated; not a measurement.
{"formula": "WFeB3", "space_group": "Cmcm", "property": "Bader charges", "method": {"name": "r²SCAN, with Bader's analysis of the density", "program": "our DFT code", "known_error": "In our tests on over 100 crystals, our DFT code's and VASP's mean charges of an element differed by 0.01 e in the median, and by about 0.3 e at most, in perchlorates, where our DFT code's match a calculation with all the electrons."}, "notes": ["Sites are numbered by element in the order of the structure's list, and are given only where an element's atoms differ by 0.05 e or more.", "A Bader charge is not an oxidation state: in a salt it's usually smaller, and in an alloy it also counts how the atoms share the space.", "Our own script averages the atoms' charges, and gives any maximum of the density on a bond between two like atoms of a non-metal or metalloid to those atoms.", "Electrons between the atoms, as in an electride, count as an atom's unless the density has a maximum there.", "The values leave out spin–orbit coupling.", "The remaining notes are on the crystal's structure and ground state.", "r²SCAN puts the magnetic metals Cr, Fe and Co too low in energy beside many of their compounds, so one that has been made can seem unstable, most of all where that element is among its competing phases.", "r²SCAN can give a metal moments that are too large, or that the real one lacks, and can choose the wrong order."], "caution": "The crystal's structure or ground state is in some doubt; see the notes after the results.", "values": {"mean_charges_e": {"W": 1.17, "Fe": 0.5, "B": -0.56}, "charges_of_unlike_sites_e": {"B1": -0.65, "B2": -0.66, "B3": -0.36}, "mean_basin_volumes_Å3": {"W": 11.4, "Fe": 9.1, "B": 7.3}}, "structure": {"cell": {"a": 3.132, "b": 17.968, "c": 3.005}, "sites": [["W", "4c", 0, 0.0744, 0.25], ["Fe", "4c", 0, 0.7968, 0.25], ["B", "4c", 0, 0.3725, 0.25], ["B", "4c", 0, 0.4744, 0.25], ["B", "4c", 0, 0.6815, 0.25]], "relaxed_in": "r²SCAN", "starting_structure": "a calculated one from the Alexandria database"}, "ground_state": {"method": "r²SCAN", "program": "our DFT code", "energy_above_hull_meV_per_atom": 139, "magnetic_order": "antiferromagnetic"}, "notes_on_the_results": {"notes": ["The remaining notes are on the crystal's structure and ground state.", "In its magnetic order, a distortion strains the crystal by up to 0.2% and shifts atoms by up to 0.01 Å, which is averaged out in the structure that is given."]}, "run_times": {"this_property": ["Our DFT code, r²SCAN single point with Bader charges (20 atoms, 504 k-points, spin-polarised): 75 s on 16 vCPUs (Intel Xeon)."]}}